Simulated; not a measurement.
{"formula": "CsBi3Se5", "space_group": "Pnma", "property": "the gap in a hybrid made for molecules, with unscreened exchange at long range", "method": {"name": "a long-range corrected hybrid, starting from the crystal as relaxed in r²SCAN+rVV10", "program": "dft", "settings": {"hybrid": "LC-wPBE"}, "run_in": "LC-ωPBE", "as_run": ["The DFT code calculated the crystal as relaxed in r²SCAN+rVV10, with no atom moved, in LC-ωPBE, which has no exact exchange at short range and 100% at long range, on PBE."], "in_general": "CAM-B3LYP (Yanai et al., 2004) and LC-ωPBE (Vydrov and Scuseria, 2006) lack a crystal's screening. Spin–orbit coupling and zero-point motion are left out. Allowing for those, in our tests CAM-B3LYP's gaps were 1 to 3 eV too wide in semiconductors and main-group oxides, and LC-ωPBE's 4 to 5, reaching 5 and 7 with partly filled d shells. CAM-B3LYP was within about 1 eV in alkali halides and alkaline-earth fluorides. The DFT code gives the levels and the moments. Our own scripts find the band edges, taking levels between the k-mesh's points from a like hybrid of shorter range.", "caveats": ["Spin–orbit coupling, which is left out, may narrow this gap. In our tests on 266 insulators with bismuth, pooled over methods from PBE and r²SCAN to hybrids and G₀W₀, it took 0.45 eV off the gap in the median, and up to 1.7."]}, "notes": ["The DFT code calculated the crystal as relaxed in r²SCAN+rVV10, with no atom moved, in LC-ωPBE, which has no exact exchange at short range and 100% at long range, on PBE."], "structure": {"cell": {"a": 22.584, "b": 4.148, "c": 12.421}, "sites": [["Cs", "4c", 0.2124, 0.25, 0.0108], ["Bi", "4c", 0.0252, 0.25, 0.1369], ["Bi", "4c", 0.1237, 0.25, 0.6968], ["Bi", "4c", 0.4254, 0.25, 0.9078], ["Se", "4c", 0.0623, 0.25, 0.9151], ["Se", "4c", 0.1558, 0.25, 0.4733], ["Se", "4c", 0.3004, 0.25, 0.2541], ["Se", "4c", 0.387, 0.25, 0.695], ["Se", "4c", 0.4805, 0.25, 0.1392]], "relaxed_in": "r²SCAN+rVV10", "starting_structure": "a measured one from the Crystallography Open Database"}, "values": {"band_gap_by_LC-ωPBE_in_eV": 5.39}, "notes_on_the_results": {"notes": ["Band gap (LC-ωPBE): 5.39 eV, indirect, from a point near k = (0, 0.17, 0.24) to the zone-boundary point k = (0, 0, 0.5). At their nearest, the two edges' k-points lie 0.30 Å⁻¹ apart. The least direct gap is 5.49 eV, at the zone-boundary point k = (0.5, 0, 0.5). Spin–orbit coupling, which is left out, may narrow this gap. In our tests on 266 insulators with bismuth, pooled over methods from PBE and r²SCAN to hybrids and G₀W₀, it took 0.45 eV off the gap in the median, and up to 1.7. r²SCAN+rVV10's own gap is 1.25 eV, and its least direct gap is 1.38 eV. Here k is in the reciprocal axes of the conventional cell."]}, "run_times": {"this_calculation": ["LC-ωPBE single point (36 atoms, 6 k-points): 5.3 min on 32 vCPUs (AMD EPYC).", "The DFT code, double-range-separated hybrid single point with band energies (36 atoms, 6 k-points, bands at 8 k-points): 9.2 min on 32 vCPUs (AMD EPYC).", "Together these used 7.8 vCPU-hours."]}}